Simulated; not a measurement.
{"material": "amorphous Al₀.₆Ca₀.₄O₀.₇₉N₀.₃₄ on Si", "family": "amorphous insulators on silicon, germanium and other cubic channels", "design": {"channel": "Si", "host": "Al", "guest": "Ca", "share": 0.4, "nitrogen": 0.3}, "what": "one periodic stack of amorphous Al₀.₆Ca₀.₄O₀.₇₉N₀.₃₄ and Si(001), with two interfaces", "formula": "Al39Ca26N27O60Si88", "method": "A stack is periodic, with two abrupt interfaces on Si(001), and has no native oxide, interlayer, hydrogen or fixed charge. The insulator has just enough extra anions to take the electrons of the faces' cut bonds. The insulator was melted and quenched between the faces by the learned potential PET-MAD, with every mass set to 25 u, under restraints that keep the channel whole, its back bonds free of anions, the anions apart and the film unpolarised. Then r²SCAN relaxed it for up to about eight steps at one k-point, with the channel's inner planes held, and lined up the two sides by the potentials at their atoms. The insulator's edges are medians over 6 cells of the glass alone, which PET-MAD quenched and r²SCAN relaxed. They are from PBE0 with 1/ε∞ of exact exchange, in one snapshot of PET-MAD's zero-point and 300 K vibrations. The channel's edges are HSE06's at r²SCAN's lattice, with the valence edge raised as spin–orbit coupling raises r²SCAN's. The code is our DFT code, but for the channel's lattice and spin–orbit shift and the glass's ε∞, which are VASP's.", "check_against_measurements": {"summary": "This method failed its check, against internal photoemission from one group on 12 channels and photoemission from seven groups on silicon. Between channels, a change in the insulator's conduction edge over the channel's valence edge was 0.68 eV off (root mean square), where 0.5 was allowed and predicting no change gives 0.70. A change of insulator was 0.69 eV off for electrons, against 0.64, and 0.87 for holes, against 0.92. Without silica, both were about twice as far off as predicting no change. Against internal photoemission, the conduction edges of insulators other than silica lay 0.5 eV too low on silicon, on average, and 0.5 eV too high on germanium. Barriers for holes were 0.7 eV too high on average, and Al₂O₃'s and HfO₂'s on silicon 0.9 to 2.3 eV too high. Nine of the alloy channels weren't compared, SiGe among them. The channel's gap, which the barrier for electrons subtracts, is unchecked, as are the density, the permittivity and the bonds.", "properties": {}}, "caveats": ["The potential feels no long-range field, and it sets where the ions near the interface end up, and so the interface's dipole. Melting eight pairs again in r²SCAN moved their mean barriers by up to 0.7 eV, and the standard errors leave that out.", "A stack has a gap if r²SCAN gives it over 0.3 eV at its one k-point. The others are averaged in, and the mean is unsound if they are the majority.", "By our own rule, a cell is partly crystallised if its cations' strongest Bragg peak is over half a perfect crystal's. Glassy ones have 0.15 to 0.4 of it, and some lie between.", "The hybrid's gaps of these glasses can miss those of real films by about 2 eV either way. Silica's is 9.9 eV against a measured 8.9 (Afanas'ev and Stesmans, 2000)."], "why_null": "On silicon, melts by this potential put the conduction edges of Al₂O₃, AlN and ZrO₂ 0.9 to 1.7 eV below those from internal photoemission, so such melts' barriers are left null where the cations are mostly Al or mostly Zr.", "against_photoemission": "This very pair wasn't compared. In the check's Al₂O₃ on Si, the insulator's conduction edge over the channel's valence edge is 1.37 eV below the median of 4 series of measurements (whose values span 0.6 eV), and the barrier for holes is 1.87 eV above the median of 6 series of measurements (whose values span 1.0 eV). Nitrogen moves the valence edge, and this design may miss by another amount.", "this_stack": {"electron_barrier_ev": null, "hole_barrier_ev": null, "r2scan_gap_at_one_k_point_ev": 0.576}, "mean_of_all_stacks": {"electron_barrier_ev": null, "hole_barrier_ev": null, "percent_with_a_gap": 60.0}, "partly_crystallised": false, "strongest_bragg_peak_of_the_cations": 0.172, "mean_atom_of_the_channel_faces": {"bonds_to_insulator_anions": 1.938, "bonds_to_insulator_cations": 0.062, "bonds_along_the_face": 0.0, "share_with_under_four_bonds": 0.062}, "largest_force_left_ev_angstrom": 0.095, "quench_ps": 13.8, "structure_from_learned_potential": {"lattice_angstrom": [[10.88, 0.0, 0.0], [0.0, 10.88, 0.0], [0.0, 0.0, 33.404]], "sites_fractional": [["Si", 0.0308, 0.0214, 0.4111], ["Si", 0.2335, 0.2311, 0.4072], ["Si", 0.0201, 0.5522, 0.416], ["Si", 0.2529, 0.7225, 0.4164], ["Si", 0.5144, 0.0305, 0.4032], ["Si", 0.7478, 0.232, 0.3984], ["Si", 0.519, 0.5253, 0.4135], ["Si", 0.7298, 0.737, 0.4044], ["Si", 0.119, 0.3856, 0.3731], ["Si", 0.3709, 0.1314, 0.3633], ["Si", 0.144, 0.8749, 0.373], ["Si", 0.3788, 0.6224, 0.3686], ["Si", 0.6258, 0.3836, 0.3686], ["Si", 0.8901, 0.1162, 0.364], ["Si", 0.62, 0.8789, 0.3658], ["Si", 0.8814, 0.6337, 0.3671], ["Si", 0.0054, 0.2577, 0.3268], ["Si", 0.2509, 0.9974, 0.3259], ["Si", 0.009, 0.7593, 0.3281], ["Si", 0.2494, 0.4983, 0.3283], ["Si", 0.5026, 0.2574, 0.3258], ["Si", 0.7523, 0.998, 0.3252], ["Si", 0.4971, 0.7497, 0.3261], ["Si", 0.7548, 0.504, 0.3269], ["Si", 0.125, 0.125, 0.285], ["Si", 0.375, 0.375, 0.285], ["Si", 0.125, 0.625, 0.285], ["Si", 0.375, 0.875, 0.285], ["Si", 0.625, 0.125, 0.285], ["Si", 0.875, 0.375, 0.285], ["Si", 0.625, 0.625, 0.285], ["Si", 0.875, 0.875, 0.285], ["Si", 0.0, 0.0, 0.2443], ["Si", 0.25, 0.25, 0.2443], ["Si", 0.0, 0.5, 0.2443], ["Si", 0.25, 0.75, 0.2443], ["Si", 0.5, 0.0, 0.2443], ["Si", 0.75, 0.25, 0.2443], ["Si", 0.5, 0.5, 0.2443], ["Si", 0.75, 0.75, 0.2443], ["Si", 0.125, 0.375, 0.2036], ["Si", 0.375, 0.125, 0.2036], ["Si", 0.125, 0.875, 0.2036], ["Si", 0.375, 0.625, 0.2036], ["Si", 0.625, 0.375, 0.2036], ["Si", 0.875, 0.125, 0.2036], ["Si", 0.625, 0.875, 0.2036], ["Si", 0.875, 0.625, 0.2036], ["Si", 0.0, 0.25, 0.1629], ["Si", 0.25, 0.0, 0.1629], ["Si", 0.0, 0.75, 0.1629], ["Si", 0.25, 0.5, 0.1629], ["Si", 0.5, 0.25, 0.1629], ["Si", 0.75, 0.0, 0.1629], ["Si", 0.5, 0.75, 0.1629], ["Si", 0.75, 0.5, 0.1629], ["Si", 0.125, 0.125, 0.1221], ["Si", 0.375, 0.375, 0.1221], ["Si", 0.125, 0.625, 0.1221], ["Si", 0.375, 0.875, 0.1221], ["Si", 0.625, 0.125, 0.1221], ["Si", 0.875, 0.375, 0.1221], ["Si", 0.625, 0.625, 0.1221], ["Si", 0.875, 0.875, 0.1221], ["Si", 0.9917, 0.0059, 0.0819], ["Si", 0.2479, 0.2515, 0.0796], ["Si", 0.0065, 0.4963, 0.0809], ["Si", 0.2511, 0.7575, 0.0797], ["Si", 0.4947, 0.9935, 0.0773], ["Si", 0.7437, 0.2529, 0.0829], ["Si", 0.5022, 0.4972, 0.0804], ["Si", 0.7513, 0.7482, 0.0811], ["Si", 0.1305, 0.3789, 0.0359], ["Si", 0.3514, 0.1145, 0.0371], ["Si", 0.1151, 0.8867, 0.0406], ["Si", 0.3837, 0.6287, 0.0395], ["Si", 0.6175, 0.3621, 0.039], ["Si", 0.8664, 0.1345, 0.0421], ["Si", 0.6389, 0.8728, 0.0362], ["Si", 0.8756, 0.6185, 0.042], ["Si", 0.9806, 0.2636, 0.9991], ["Si", 0.178, 0.0342, 0.9913], ["Si", 0.0155, 0.7353, 0.003], ["Si", 0.24, 0.5366, 0.9953], ["Si", 0.5029, 0.2077, 0.9984], ["Si", 0.7388, 0.0304, 0.9952], ["Si", 0.5733, 0.6864, 0.0072], ["Si", 0.7639, 0.4789, 0.0025], ["O", 0.6552, 0.33, 0.912], ["Al", 0.1224, 0.0489, 0.8496], ["Ca", 0.9506, 0.305, 0.8482], ["N", 0.6236, 0.236, 0.5765], ["O", 0.3475, 0.9543, 0.7055], ["N", 0.7317, 0.0153, 0.4939], ["Al", 0.944, 0.0813, 0.9317], ["Al", 0.5767, 0.3731, 0.868], ["O", 0.773, 0.9209, 0.5905], ["O", 0.8794, 0.2134, 0.906], ["Ca", 0.6541, 0.0324, 0.6382], ["O", 0.0098, 0.5507, 0.5641], ["O", 0.4274, 0.2567, 0.959], ["Ca", 0.7904, 0.1001, 0.5521], ["Ca", 0.3459, 0.1049, 0.9192], ["Al", 0.9008, 0.1463, 0.6793], ["Al", 0.396, 0.3003, 0.7337], ["Ca", 0.4252, 0.2433, 0.6351], ["Ca", 0.4305, 0.5424, 0.8187], ["O", 0.14, 0.809, 0.6784], ["O", 0.1229, 0.1375, 0.4243], ["N", 0.8684, 0.3781, 0.975], ["O", 0.5749, 0.2687, 0.8283], ["O", 0.1892, 0.6372, 0.6138], ["Al", 0.3188, 0.7055, 0.583], ["Al", 0.5987, 0.3003, 0.7774], ["O", 0.3157, 0.2762, 0.4441], ["Ca", 0.8543, 0.5769, 0.7442], ["Al", 0.4261, 0.3353, 0.4759], ["N", 0.5203, 0.1819, 0.7413], ["O", 0.7824, 0.6133, 0.8043], ["O", 0.7646, 0.208, 0.6543], ["O", 0.1121, 0.6223, 0.9936], ["O", 0.5961, 0.9392, 0.6961], ["Al", 0.8453, 0.7828, 0.5679], ["O", 0.2973, 0.8639, 0.5943], ["Ca", 0.9837, 0.9893, 0.7719], ["Al", 0.1658, 0.2527, 0.7941], ["O", 0.0511, 0.1698, 0.6582], ["Ca", 0.7653, 0.7869, 0.9348], ["O", 0.2018, 0.6321, 0.812], ["Al", 0.6764, 0.1479, 0.467], ["Al", 0.9338, 0.4746, 0.6594], ["N", 0.5067, 0.4313, 0.7525], ["Ca", 0.5344, 0.9102, 0.4988], ["Ca", 0.9415, 0.3353, 0.4827], ["O", 0.5462, 0.4801, 0.5489], ["N", 0.244, 0.1391, 0.5983], ["Ca", 0.7591, 0.8367, 0.7105], ["O", 0.6271, 0.8335, 0.8308], ["O", 0.9697, 0.9687, 0.4516], ["O", 0.9762, 0.8081, 0.6052], ["Al", 0.7807, 0.5776, 0.8563], ["O", 0.5486, 0.7044, 0.5116], ["O", 0.1312, 0.4295, 0.867], ["Al", 0.578, 0.642, 0.5606], ["Ca", 0.0878, 0.6599, 0.5054], ["N", 0.2359, 0.9422, 0.9529], ["Ca", 0.6626, 0.1146, 0.9151], ["Al", 0.701, 0.3172, 0.6184], ["Ca", 0.2796, 0.7764, 0.7325], ["O", 0.1374, 0.755, 0.8901], ["Al", 0.4851, 0.0157, 0.7286], ["O", 0.0822, 0.4354, 0.6437], ["O", 0.4167, 0.3912, 0.8792], ["Al", 0.2241, 0.7718, 0.8403], ["Al", 0.2461, 0.2741, 0.5653], ["O", 0.4438, 0.0401, 0.544], ["N", 0.2476, 0.1689, 0.856], ["Ca", 0.4823, 0.4482, 0.9451], ["O", 0.5054, 0.0279, 0.88], ["O", 0.2912, 0.4174, 0.5941], ["O", 0.0452, 0.1435, 0.8124], ["O", 0.9399, 0.5192, 0.4569], ["N", 0.132, 0.6427, 0.4347], ["O", 0.8233, 0.4354, 0.6178], ["Al", 0.3814, 0.4684, 0.5509], ["O", 0.4543, 0.034, 0.6288], ["Al", 0.5241, 0.5936, 0.7324], ["O", 0.9315, 0.157, 0.7314], ["O", 0.3353, 0.341, 0.6858], ["N", 0.8107, 0.9948, 0.9516], ["O", 0.4777, 0.6879, 0.7729], ["O", 0.8708, 0.9847, 0.6673], ["Al", 0.1415, 0.4837, 0.8142], ["O", 0.9925, 0.7827, 0.9561], ["O", 0.344, 0.7504, 0.4553], ["O", 0.6339, 0.1313, 0.4134], ["Al", 0.8141, 0.3555, 0.9229], ["N", 0.4614, 0.4964, 0.4603], ["O", 0.9359, 0.6374, 0.6645], ["N", 0.3068, 0.6137, 0.5337], ["N", 0.8025, 0.4099, 0.5268], ["O", 0.6374, 0.6243, 0.4216], ["O", 0.5602, 0.8003, 0.92], ["Ca", 0.4367, 0.1072, 0.8198], ["N", 0.0382, 0.3796, 0.7847], ["Al", 0.078, 0.1805, 0.6054], ["O", 0.4623, 0.948, 0.7765], ["N", 0.661, 0.5882, 0.979], ["Ca", 0.4453, 0.8316, 0.6554], ["Al", 0.0645, 0.7196, 0.642], ["Al", 0.2725, 0.3359, 0.8628], ["Al", 0.8471, 0.9027, 0.4782], ["Al", 0.7753, 0.7753, 0.8157], ["O", 0.8636, 0.4664, 0.8858], ["Ca", 0.1307, 0.3212, 0.7], ["Al", 0.4094, 0.6393, 0.4883], ["N", 0.8542, 0.7452, 0.8657], ["Ca", 0.3586, 0.5242, 0.6512], ["N", 0.0244, 0.9827, 0.8933], ["N", 0.6117, 0.1108, 0.9829], ["O", 0.6732, 0.6284, 0.7104], ["Ca", 0.6798, 0.3447, 0.704], ["O", 0.7589, 0.3198, 0.7712], ["Al", 0.9095, 0.3107, 0.7519], ["O", 0.8339, 0.8458, 0.772], ["N", 0.8973, 0.3999, 0.7056], ["N", 0.0603, 0.1411, 0.9719], ["Ca", 0.7474, 0.603, 0.4854], ["Al", 0.8518, 0.5078, 0.5679], ["Ca", 0.3628, 0.7529, 0.9352], ["O", 0.9013, 0.8031, 0.5185], ["Al", 0.9122, 0.9516, 0.6174], ["N", 0.1124, 0.8916, 0.8224], ["Ca", 0.0884, 0.5613, 0.9189], ["N", 0.2924, 0.5468, 0.9483], ["N", 0.7478, 0.6471, 0.5718], ["O", 0.6243, 0.5242, 0.8589], ["N", 0.3622, 0.309, 0.5287], ["Al", 0.4935, 0.1907, 0.5384], ["O", 0.275, 0.384, 0.8106], ["O", 0.0881, 0.313, 0.5721], ["Al", 0.6491, 0.3571, 0.5332], ["O", 0.7813, 0.7848, 0.4477], ["Al", 0.3551, 0.0121, 0.5868], ["O", 0.9641, 0.0783, 0.59], ["Al", 0.1041, 0.8746, 0.9283], ["Al", 0.1254, 0.4814, 0.5951], ["Ca", 0.6673, 0.5946, 0.6404], ["O", 0.4131, 0.6559, 0.6977], ["Al", 0.5251, 0.8667, 0.8746], ["O", 0.7955, 0.2493, 0.4451], ["Al", 0.487, 0.8151, 0.8031], ["Ca", 0.2048, 0.9989, 0.6623], ["N", 0.389, 0.7927, 0.8489], ["N", 0.5732, 0.2539, 0.4936], ["Al", 0.9971, 0.8352, 0.862], ["N", 0.4765, 0.669, 0.6048], ["O", 0.4704, 0.0019, 0.4471], ["O", 0.2528, 0.2248, 0.7513], ["O", 0.5861, 0.3975, 0.6459]]}, "structure_after_r2scan": {"lattice_angstrom": [[10.88, 0.0, 0.0], [0.0, 10.88, 0.0], [0.0, 0.0, 33.404]], "sites_fractional": [["Si", 0.0287, 0.0197, 0.4103], ["Si", 0.2308, 0.2295, 0.4069], ["Si", 0.0201, 0.5504, 0.4156], ["Si", 0.2539, 0.7224, 0.4162], ["Si", 0.5121, 0.0287, 0.4026], ["Si", 0.746, 0.229, 0.3975], ["Si", 0.5184, 0.5213, 0.4128], ["Si", 0.7274, 0.7347, 0.404], ["Si", 0.1181, 0.385, 0.3733], ["Si", 0.3689, 0.1308, 0.3632], ["Si", 0.1446, 0.874, 0.3735], ["Si", 0.3786, 0.6208, 0.3687], ["Si", 0.6255, 0.3817, 0.3684], ["Si", 0.889, 0.115, 0.3635], ["Si", 0.6183, 0.8773, 0.3657], ["Si", 0.8808, 0.6335, 0.3674], ["Si", 0.0053, 0.257, 0.3266], ["Si", 0.2498, 0.9965, 0.3256], ["Si", 0.009, 0.7589, 0.328], ["Si", 0.2489, 0.4977, 0.328], ["Si", 0.5016, 0.2558, 0.3256], ["Si", 0.751, 0.9968, 0.325], ["Si", 0.4963, 0.7479, 0.3258], ["Si", 0.7544, 0.5037, 0.3267], ["Si", 0.125, 0.125, 0.285], ["Si", 0.375, 0.375, 0.285], ["Si", 0.125, 0.625, 0.285], ["Si", 0.375, 0.875, 0.285], ["Si", 0.625, 0.125, 0.285], ["Si", 0.875, 0.375, 0.285], ["Si", 0.625, 0.625, 0.285], ["Si", 0.875, 0.875, 0.285], ["Si", 0.0, 0.0, 0.2443], ["Si", 0.25, 0.25, 0.2443], ["Si", 0.0, 0.5, 0.2443], ["Si", 0.25, 0.75, 0.2443], ["Si", 0.5, 0.0, 0.2443], ["Si", 0.75, 0.25, 0.2443], ["Si", 0.5, 0.5, 0.2443], ["Si", 0.75, 0.75, 0.2443], ["Si", 0.125, 0.375, 0.2036], ["Si", 0.375, 0.125, 0.2036], ["Si", 0.125, 0.875, 0.2036], ["Si", 0.375, 0.625, 0.2036], ["Si", 0.625, 0.375, 0.2036], ["Si", 0.875, 0.125, 0.2036], ["Si", 0.625, 0.875, 0.2036], ["Si", 0.875, 0.625, 0.2036], ["Si", 0.0, 0.25, 0.1629], ["Si", 0.25, 0.0, 0.1629], ["Si", 0.0, 0.75, 0.1629], ["Si", 0.25, 0.5, 0.1629], ["Si", 0.5, 0.25, 0.1629], ["Si", 0.75, 0.0, 0.1629], ["Si", 0.5, 0.75, 0.1629], ["Si", 0.75, 0.5, 0.1629], ["Si", 0.125, 0.125, 0.1221], ["Si", 0.375, 0.375, 0.1221], ["Si", 0.125, 0.625, 0.1221], ["Si", 0.375, 0.875, 0.1221], ["Si", 0.625, 0.125, 0.1221], ["Si", 0.875, 0.375, 0.1221], ["Si", 0.625, 0.625, 0.1221], ["Si", 0.875, 0.875, 0.1221], ["Si", 0.9919, 0.0055, 0.0821], ["Si", 0.2478, 0.2506, 0.0796], ["Si", 0.0071, 0.4964, 0.0811], ["Si", 0.2514, 0.7574, 0.0798], ["Si", 0.4935, 0.9936, 0.0774], ["Si", 0.7441, 0.2517, 0.0828], ["Si", 0.5033, 0.4962, 0.0804], ["Si", 0.7522, 0.747, 0.0814], ["Si", 0.1303, 0.3788, 0.036], ["Si", 0.35, 0.1137, 0.0367], ["Si", 0.1135, 0.8848, 0.0408], ["Si", 0.3818, 0.6272, 0.0392], ["Si", 0.6166, 0.3607, 0.0387], ["Si", 0.8668, 0.1335, 0.0419], ["Si", 0.6395, 0.8734, 0.0367], ["Si", 0.8754, 0.6172, 0.0423], ["Si", 0.9809, 0.263, 0.9996], ["Si", 0.1767, 0.0314, 0.9919], ["Si", 0.0143, 0.7325, 0.0035], ["Si", 0.2383, 0.533, 0.9955], ["Si", 0.5023, 0.2067, 0.9987], ["Si", 0.7393, 0.0296, 0.9955], ["Si", 0.5739, 0.6865, 0.0082], ["Si", 0.7638, 0.4778, 0.0032], ["O", 0.6546, 0.3301, 0.9124], ["Al", 0.1194, 0.0449, 0.85], ["Ca", 0.9475, 0.3027, 0.8483], ["N", 0.6238, 0.2281, 0.5761], ["O", 0.3454, 0.9509, 0.7047], ["N", 0.7317, 0.0108, 0.4934], ["Al", 0.9428, 0.0802, 0.932], ["Al", 0.5751, 0.3716, 0.8686], ["O", 0.7733, 0.9129, 0.5902], ["O", 0.8785, 0.2125, 0.9059], ["Ca", 0.6539, 0.0255, 0.6374], ["O", 0.0107, 0.5429, 0.5642], ["O", 0.4305, 0.2535, 0.9581], ["Ca", 0.7915, 0.0938, 0.5512], ["Ca", 0.3428, 0.1014, 0.9207], ["Al", 0.9026, 0.137, 0.6786], ["Al", 0.3961, 0.295, 0.7343], ["Ca", 0.4242, 0.2374, 0.6344], ["Ca", 0.4277, 0.5408, 0.8201], ["O", 0.1392, 0.8001, 0.6787], ["O", 0.1197, 0.1363, 0.424], ["N", 0.8692, 0.3787, 0.9749], ["O", 0.5729, 0.2661, 0.829], ["O", 0.1903, 0.6292, 0.6142], ["Al", 0.3192, 0.698, 0.583], ["Al", 0.5981, 0.2969, 0.7783], ["O", 0.3127, 0.2727, 0.4443], ["Ca", 0.8456, 0.5679, 0.7446], ["Al", 0.4265, 0.3299, 0.4752], ["N", 0.5207, 0.1774, 0.7423], ["O", 0.7804, 0.6133, 0.8046], ["O", 0.7669, 0.1991, 0.6536], ["O", 0.1134, 0.6233, 0.9925], ["O", 0.5931, 0.9367, 0.6961], ["Al", 0.8461, 0.7748, 0.5674], ["O", 0.2982, 0.8568, 0.5956], ["Ca", 0.9836, 0.9843, 0.7722], ["Al", 0.1667, 0.247, 0.7954], ["O", 0.0532, 0.1597, 0.6578], ["Ca", 0.7613, 0.7871, 0.9368], ["O", 0.1972, 0.6286, 0.8125], ["Al", 0.6743, 0.1423, 0.4661], ["Al", 0.9339, 0.4657, 0.6592], ["N", 0.5079, 0.4261, 0.7522], ["Ca", 0.5332, 0.9016, 0.4967], ["Ca", 0.9408, 0.331, 0.4808], ["O", 0.5472, 0.4731, 0.5496], ["N", 0.2446, 0.1311, 0.5971], ["Ca", 0.7554, 0.8344, 0.7117], ["O", 0.6217, 0.832, 0.8312], ["O", 0.9687, 0.9642, 0.4508], ["O", 0.9775, 0.8012, 0.6051], ["Al", 0.7775, 0.5777, 0.8568], ["O", 0.5489, 0.6973, 0.512], ["O", 0.1284, 0.4238, 0.867], ["Al", 0.5792, 0.6349, 0.5608], ["Ca", 0.0854, 0.6522, 0.5034], ["N", 0.2328, 0.9384, 0.9531], ["Ca", 0.6591, 0.1145, 0.9167], ["Al", 0.7019, 0.3087, 0.618], ["Ca", 0.2803, 0.7749, 0.7333], ["O", 0.132, 0.7509, 0.8904], ["Al", 0.4816, 0.0125, 0.7287], ["O", 0.0831, 0.4264, 0.644], ["O", 0.4149, 0.3903, 0.8792], ["Al", 0.2189, 0.7678, 0.8411], ["Al", 0.2468, 0.267, 0.5646], ["O", 0.4446, 0.0318, 0.5433], ["N", 0.2451, 0.1663, 0.8545], ["Ca", 0.4813, 0.4464, 0.9463], ["O", 0.5021, 0.0236, 0.8809], ["O", 0.292, 0.4098, 0.5939], ["O", 0.0417, 0.1392, 0.8126], ["O", 0.9427, 0.5181, 0.4578], ["N", 0.1332, 0.6404, 0.4338], ["O", 0.8241, 0.4263, 0.6173], ["Al", 0.3825, 0.4615, 0.5506], ["O", 0.4548, 0.0277, 0.6283], ["Al", 0.522, 0.5895, 0.7328], ["O", 0.9327, 0.1512, 0.7307], ["O", 0.336, 0.3332, 0.686], ["N", 0.8089, 0.9945, 0.9513], ["O", 0.4752, 0.6837, 0.7733], ["O", 0.8701, 0.9767, 0.6671], ["Al", 0.1393, 0.479, 0.8144], ["O", 0.9868, 0.7799, 0.9567], ["O", 0.3451, 0.7474, 0.4557], ["O", 0.6326, 0.1283, 0.4125], ["Al", 0.8136, 0.3545, 0.923], ["N", 0.4624, 0.4914, 0.46], ["O", 0.9366, 0.6281, 0.6634], ["N", 0.308, 0.6069, 0.5338], ["N", 0.8032, 0.4021, 0.5265], ["O", 0.6354, 0.6215, 0.4213], ["O", 0.555, 0.7949, 0.9208], ["Ca", 0.4369, 0.1021, 0.8207], ["N", 0.0384, 0.3735, 0.7844], ["Al", 0.0793, 0.1727, 0.6049], ["O", 0.4539, 0.9422, 0.7761], ["N", 0.6596, 0.5883, 0.9801], ["Ca", 0.4452, 0.8248, 0.6558], ["Al", 0.0644, 0.7111, 0.6418], ["Al", 0.2715, 0.3331, 0.863], ["Al", 0.847, 0.8976, 0.4776], ["Al", 0.7708, 0.7749, 0.8163], ["O", 0.8614, 0.4654, 0.8854], ["Ca", 0.1314, 0.3111, 0.7002], ["Al", 0.4094, 0.6336, 0.4879], ["N", 0.8489, 0.745, 0.8662], ["Ca", 0.3577, 0.5172, 0.6518], ["N", 0.0226, 0.9802, 0.8937], ["N", 0.6112, 0.1089, 0.9839], ["O", 0.6699, 0.6284, 0.7103], ["Ca", 0.6779, 0.3283, 0.7041], ["O", 0.7596, 0.313, 0.7719], ["Al", 0.9099, 0.3045, 0.7519], ["O", 0.8287, 0.8482, 0.7731], ["N", 0.8941, 0.3936, 0.7056], ["N", 0.0601, 0.1398, 0.9719], ["Ca", 0.7471, 0.5978, 0.484], ["Al", 0.853, 0.4998, 0.5674], ["Ca", 0.3586, 0.7492, 0.9381], ["O", 0.9014, 0.7973, 0.5181], ["Al", 0.9118, 0.9438, 0.6171], ["N", 0.1087, 0.888, 0.8227], ["Ca", 0.0856, 0.5557, 0.9201], ["N", 0.2889, 0.54, 0.948], ["N", 0.749, 0.6389, 0.5718], ["O", 0.6216, 0.5224, 0.8584], ["N", 0.3633, 0.3024, 0.5284], ["Al", 0.494, 0.1827, 0.5374], ["O", 0.274, 0.3822, 0.8108], ["O", 0.0894, 0.3061, 0.5722], ["Al", 0.6492, 0.3504, 0.5329], ["O", 0.7778, 0.7804, 0.4479], ["Al", 0.3565, 0.0047, 0.5862], ["O", 0.9646, 0.0707, 0.5901], ["Al", 0.0998, 0.8709, 0.9291], ["Al", 0.1259, 0.4732, 0.5952], ["Ca", 0.6687, 0.585, 0.6407], ["O", 0.4098, 0.6504, 0.6982], ["Al", 0.5201, 0.8621, 0.8756], ["O", 0.7931, 0.2457, 0.4445], ["Al", 0.4822, 0.8112, 0.8035], ["Ca", 0.2047, 0.9863, 0.6599], ["N", 0.3843, 0.7893, 0.849], ["N", 0.5732, 0.249, 0.4933], ["Al", 0.9928, 0.833, 0.8629], ["N", 0.477, 0.6607, 0.6052], ["O", 0.4705, 0.0041, 0.4473], ["O", 0.2529, 0.2206, 0.7521], ["O", 0.5875, 0.3874, 0.6462]]}, "definitions": "The barrier for holes is the channel's valence edge less the insulator's, and that for electrons is the insulator's conduction edge less the channel's. By our own rule, the glass's valence edge passes over one filled level for every 20 anions, which in oxides usually puts it 0.2 to 0.7 eV under the highest, and with nitrogen can put it further. Its conduction edge passes over up to as many empty levels that are spread over fewer than ten atoms.", "run_times": ["r²SCAN and HSE06 on the channel's crystal in our DFT code (8 atoms): 26 s on 16 vCPUs (Intel Xeon).", "melt, quench and vibrations of the glass with PET-MAD, 6 runs (128 atoms): 1,989 to 3,092 s each on 4 vCPUs (AMD EPYC, Intel Xeon).", "r²SCAN relaxation of the glass in our DFT code, 6 runs (128 atoms): 128 to 1,227 s each on 16 vCPUs (AMD EPYC, Intel Xeon).", "levels of the glass in our DFT code, once with HSE06 and twice with dielectric-dependent PBE0, 6 runs (128 atoms): 198 to 693 s each on 16 vCPUs (AMD EPYC, Intel Xeon).", "melt and quench of the insulator on the channel with PET-MAD, 10 runs (240 atoms): 596 to 2,521 s each on 16 vCPUs (AMD EPYC, Intel Xeon).", "r²SCAN relaxation of the stack in our DFT code, 10 runs (240 atoms): 106 to 427 s each on 16 vCPUs (AMD EPYC, Intel Xeon)."]}